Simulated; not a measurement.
{"formula": "La2Ga3Ge", "space_group": "Pmm2", "property": "electric field gradients and quadrupole couplings", "method": {"name": "r²SCAN", "program": "dft", "known_error": "In our tests on 74 crystals, 83 quadrupole couplings of various elements lay typically 10% from the measured ones, and within 25% four times in five, though small ones can be far off."}, "notes": ["The gradients are for atoms at rest. Vzz is the tensor's principal value of largest size. A coupling is the size of eQVzz/h, for the isotope's tabulated quadrupole moment Q (Stone, IAEA, INDC(NDS)-0833, 2021). A site's number counts its element's sites in the structure's order."], "caution": "Some of these results are doubtful; see the notes after them.", "structure": {"cell": {"a": 4.263, "b": 4.488, "c": 7.376}, "sites": [["La", "1a", 0, 0, 0], ["La", "1c", 0.5, 0, 0.4933], ["Ga", "1b", 0, 0.5, 0.3351], ["Ga", "1b", 0, 0.5, 0.6669], ["Ga", "1d", 0.5, 0.5, 0.8255], ["Ge", "1d", 0.5, 0.5, 0.1606]], "relaxed_in": "r²SCAN", "starting_structure": "a calculated one from the Alexandria database"}, "values": {"sites": {"La1": {"Vzz_1e21_V_per_m2": 4.36, "asymmetry": 0.7, "isotope": "139La", "quadrupole_coupling_size_MHz": 21.7, "highest_NQR_line_MHz": 4.41}, "La2": {"Vzz_1e21_V_per_m2": 5.1, "asymmetry": 0.58, "isotope": "139La", "quadrupole_coupling_size_MHz": 25.4, "highest_NQR_line_MHz": 5.25}, "Ga1": {"Vzz_1e21_V_per_m2": 3.84, "asymmetry": 0.75, "Vzz_axis": "along a", "isotope": "69Ga", "quadrupole_coupling_size_MHz": 15.9, "highest_NQR_line_MHz": 8.65}, "Ga2": {"Vzz_1e21_V_per_m2": 0.91, "asymmetry": 0.05, "Vzz_axis": "along c (towards a neighbouring Ga)", "isotope": "69Ga", "quadrupole_coupling_size_MHz": 3.78, "highest_NQR_line_MHz": 1.89}, "Ga3": {"Vzz_1e21_V_per_m2": 3.17, "asymmetry": 0.3, "Vzz_axis": "along c (towards a neighbouring Ge)", "isotope": "69Ga", "quadrupole_coupling_size_MHz": 13.1, "highest_NQR_line_MHz": 6.65}, "Ge": {"Vzz_1e21_V_per_m2": -6.43, "asymmetry": 0.23, "isotope": "73Ge", "quadrupole_coupling_size_MHz": 30.5, "highest_NQR_line_MHz": 5.05}}}, "ground_state": {"method": "r²SCAN", "program": "dft", "energy_above_hull_meV_per_atom": 0, "magnetic_order": "none"}, "notes_on_the_results": {"notes": ["By Löwdin's projections, Ga1's p orbital along the axis of Vzz holds 0.68 electrons, and the two across it 0.81 each on average; Ga2's p orbital along the axis of Vzz holds 0.75 electrons, and the two across it 0.81 each on average; Ga3's p orbital along the axis of Vzz holds 0.70 electrons, and the two across it 0.82 each on average. These counts move charge from anions to cations, so they compare only between sites with like neighbours, and to about 0.03 electron. In our tests an imbalance of under 0.2 electron followed the gradient poorly.", "At La1, La2 and Ge, a coarser mesh of k-points may change the gradient by up to a quarter, or by 0.04 × 10²¹ V/m² where it is small."]}, "run_times": {"this_property": ["r²SCAN single point with electric field gradients (6 atoms, 2,704 k-points): 39 s on 16 vCPUs (AMD EPYC).", "r²SCAN single point with electric field gradients (6 atoms, 1,320 k-points): 57 s on 4 vCPUs (AMD EPYC).", "r²SCAN single point (6 atoms, 630 k-points): 37 s on 4 vCPUs (AMD EPYC).", "Together these used 17 vCPU-minutes."]}}